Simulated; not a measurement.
{"film": "amorphous Ga–Zn oxide (Ga:Zn = 5:1)", "defect": "one added F", "series": "Added F atoms in amorphous Ga–Zn oxide (Ga:Zn = 5:1), from site to site", "method": "Plane-wave PAW DFT in our DFT code, at the one k-point (¼, ¼, ¼) and at the film's own fixed lattice. r²SCAN found the structures, with the middle of a smooth cutoff at 330 eV in the searches and then at 540 eV. HSE06, DD-PBE0 and HISS are single points at those structures, at 510 eV. DD-PBE0 has 1/ε∞ = 0.309 of exact exchange, by the film's calculated ε∞, and HISS is a double range-separated hybrid. An even number of electrons was relaxed without spin, and then tested for a lower magnetic state in r²SCAN, but not in the hybrids. \"HSE06, relaxed\" is no single point, but has each structure converged again in HSE06. At each charge DFT relaxed starting structures about the site. Where a first round of those gave a form of the wanted sort, with an even number of electrons, a learned potential proposed more. The lowest form of that sort was taken, which needn't be the lowest in the cell. Where hops were searched, it then settled, step by step, into any lower minimum that it reaches with its charge kept, either over less than 0.2 eV or, if that minimum is no hop away, by a way no higher than its lowest hop. The film wasn't annealed about it. Only the ion F⁻ was searched, between the film's atoms or in the place of an O that it pushes out. The first starts lay within about 3.5 Å of the chosen O, and were followed wherever they relaxed to. A formation energy has the Fermi level at the same method's conduction edge, counts F from ½F₂ at rest, and has Kumagai and Oba's correction for a charge's images. The edges are from a 2×2×2 mesh through Γ. Electrons that spread over more than a quarter of the atoms are the band's, and give no value. Atoms' charges and spins, lengths and harmonic wavenumbers are r²SCAN's, the last with all but the defect's own atoms held. A free energy adds the ideal gases, those atoms' modes and an O₂'s spin states, less the chosen O's three modes for each O of the film that those atoms include or replace, and no other change in the film's vibrations or edges. To see whether the glass itself had relaxed, each of r²SCAN's forms was undone and relaxed, which can miss a gain. A form one hop away wasn't, and may include one. It's the end of a hop that was recorded, and others may end lower. In, Ga and Zn count as bonded to O, F or N within 2.65, 2.35 and 2.5 Å, and to Cl within 0.35 more. Two anions are bonded within 2.1 Å, or 2.3 with Cl. A metal's count of O leaves out an added O₂. Its bond to O is broken or made if it passes that length by 0.15 Å on both sides. Coordinates are in Å from the middle of the defect's anions, or from the O that has most of a lone hole, as are a form's distances to the chosen site and to other forms. The film's change leaves out any atom that is added or taken out, with its bonds.", "film's_making": "The film is modelled by 8 cubic, periodic and stoichiometric cells of 174 atoms, with no surface and no hydrogen of their own. A learned potential cooled each from a melt, at 10 K/ps from 1,900 to 700 K, at no pressure. r²SCAN relaxed the cells to zero pressure, though a cube keeps a shear stress of about 1 GPa, and aged them: it put a vacancy (neutral, and +2) or a proton at each O, or a hydride beside each metal atom, relaxed, undid that and relaxed again, and kept any form that was over 0.04 eV lower with no O–O or metal–metal bond. A wider search can still find lower ones. A sputtered or ALD film isn't made so, and its structure may differ.", "known_errors": "At 30 sites of ten such defects in three compositions, r²SCAN's search was repeated with up to twice the starts and other random shakes. Of their 55 forms, 51 kept their energy within 0.05 eV. The other four differed by 0.3 to 0.5 eV (20 to 35% of r²SCAN's mean gap), two each way, so a search can miss a lower form. In cells four times as large, relaxed again in r²SCAN at the lower cutoff and with no new search, 55 formation energies moved by 0.13 eV, and 39 levels by 0.12 (root mean squares; both about 9% of that gap). Those of charged added O, of two holes and of two trapped electrons moved by up to 0.5. At the same structures, 16 r²SCAN levels differed in VASP by 0.04 eV, and 47 formation energies by 0.08 (root mean squares; 3 and 6% of that gap).", "lab_check": "No energy or level of this defect in an amorphous film was compared with a measurement, so those and their trends with composition are unchecked. In crystals, the enthalpies of making ZnF₂ and GaF₃ from their metals' oxides and F₂, with O₂ given off, were compared with measured ones, at 298 K and with r²SCAN's harmonic modes. HSE06's were 2.5% off (0.05 eV for each F; a root mean square), within our bar of 0.2 eV, r²SCAN's and DD-PBE0's 3%, and HISS's 6%. HSE06's gap of amorphous InGaZnO₄ is 21% under measured ones, and DD-PBE0's and HISS's are 8 to 9% over.", "cell": {"atoms": "Ga60 Zn12 O102", "side_Å": 12.89, "film's_density_g/cm³": 5.2}, "site": "cell 2, site 161, an O that was chosen at random, apart from its cell's others", "cell's_gap_eV": {"r²SCAN": 2.14, "HSE06": 3.33, "DD-PBE0": 4.63, "HISS": 4.25, "HSE06, relaxed": 3.37}, "calculated_static_permittivity_in_the_correction": 11.0, "charges": [{"charge": "−1", "starting_structures": "45", "it_is": "a fluoride ion", "its_anions": [{"atom": "F", "its_metals_(and_how_many_O_each_has)": "Ga at 1.96 Å (4 O), Ga at 2.03 Å (5 O)", "Bader_charge_e": -0.8}], "from_the_chosen_site_Å": 5.02, "film's_change": {"furthest_move": "O by 1.25 Å", "move_over_0.5_Å": "8 O, 2 Zn and 4 Ga", "bonds_broken": "5 Ga–O and 1 Zn–O", "bonds_made": "6 Ga–O and 1 Zn–O"}, "atoms_within_3.5_Å_xyz": "F 0.00 0.00 0.00; Ga 1.09 -1.49 0.63; Ga 0.19 1.05 1.73; O 1.63 -0.21 1.89; O -0.13 -2.63 -0.26; O -0.95 -0.68 2.40; O 1.36 0.60 -2.26; O -1.42 1.95 1.34; Ga -1.87 -2.09 -0.67; O -2.83 -0.66 0.12; O 1.53 2.30 0.93; O 2.38 -1.64 -0.77; Ga -0.07 -0.38 -3.15; O -1.64 -1.34 -2.39; Ga -2.68 -0.41 1.98; Ga 0.50 2.24 -2.47; Ga 2.97 -0.17 -1.72", "its_own_atoms'_wavenumbers_cm⁻¹": [387, 325, 232], "formation_energy_eV": {"r²SCAN": -3.36, "HSE06": -3.42, "DD-PBE0": -4.07, "HISS": -4.12, "HSE06, relaxed": -3.43}, "of_which_the_images'_correction_in_r²SCAN_eV": 0.08, "to_add_for_a_free_energy_eV": {"against": "1 bar of F₂"}}], "notes": ["At charge −1, this is the form into which it settled while its hops were searched, 0.13 eV under the first search's lowest in r²SCAN.", "At charge −1, the film doesn't go back once the defect is undone, but in r²SCAN stays 0.28 eV over where it began."], "note_on_the_runs": "A run of rough relaxations has up to four, with the time of all and the steps of the longest.", "run_times": ["rough r²SCAN relaxations of a search, in our DFT code, 17 runs (174 to 175 atoms): 88 to 2,948 s each on 4 vCPUs (AMD EPYC, AMD EPYC 9755, Intel Xeon).", "relaxations with a learned potential, and not DFT (175 atoms): 10 s on one shared H100.", "r²SCAN relaxation and single point, in our DFT code, 5 runs (174 to 175 atoms): 229 to 381 s each on 8 vCPUs (AMD EPYC 9755, Intel Xeon).", "single points in HSE06, DD-PBE0, HISS, with the search for lower states, in our DFT code, 2 runs (175 atoms): 39 s each on one H100.", "HSE06 relaxation and single point, in our DFT code, 2 runs (175 atoms): 23 to 24 s each on one H100.", "r²SCAN force constants by finite differences, in our DFT code, 3 runs (174 to 175 atoms): 146 to 416 s each on 8 vCPUs (AMD EPYC, AMD EPYC 9755, Intel Xeon).", "the molecule F₂ in each method, with its modes, in our DFT code (2 atoms): 155 s on 8 vCPUs (AMD EPYC).", "single points in HSE06, DD-PBE0, HISS, with the search for lower states, in our DFT code (174 atoms): 733 s on 16 vCPUs (AMD EPYC).", "HSE06 relaxation and single point, in our DFT code (174 atoms): 529 s on 16 vCPUs (Intel Xeon).", "single points in r²SCAN, HSE06, DD-PBE0, HISS, with the search for lower states, in our DFT code (174 atoms): 7,914 s on 32 vCPUs (Intel Xeon).", "single points in HSE06, with the search for lower states, in our DFT code (174 atoms): 40 s on one H100."]}